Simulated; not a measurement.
{"formula": "HfTe2", "space_group": "P-3m1", "property": "formation and cohesive energy", "units": {"formation energy": "eV per atom", "cohesive energy": "eV per atom"}, "notes": ["These energies are for 0 K, without zero-point motion, and without spin–orbit coupling unless their method names it.", "The starting structure is a calculated one from the Materials Project, with 3 atoms in the primitive cell.", "A method without structure_from relaxed the crystal itself. Its time sums all of its runs on this crystal, with any search of magnetic orders. A method with structure_from starts from that ground state, whose runs its time leaves out, and so does one with relaxed_again_from, which then relaxes the crystal by its own method. Runs on elements and free atoms, which many crystals share, are mostly left out too. Machines differ, so like runs' times can differ severalfold. K-points are counted before symmetry."], "notes_on_several_methods": [{"methods": ["r²SCAN", "r²SCAN+rVV10", "r²SCAN+rVV10, corrected for spin–orbit coupling", "r²SCAN, corrected for spin–orbit coupling"], "note": "In tests, the formation energies of hafnium's oxides and nitrides differed by up to 0.07 eV per atom between programs that used the same functional."}], "caution": "Some of these results are doubtful; see the notes after them.", "calculated": {"the local density approximation": [{"method": "LDA", "program": "our DFT code", "notes": ["Its PAW files were made for PBE, and in tests two programs' LDA formation energies typically differed by 0.01 eV per atom, and by 0.02 in oxides."], "values": {"formation energy": -0.813}, "vCPU_hours": 0.093, "longest_run": "Our DFT code, LDA relaxation (3 atoms, 2,890 k-points, 5 steps): 11 s on 16 vCPUs (AMD EPYC)"}], "GGAs": [{"method": "AM05", "program": "VASP 6.6.1", "values": {"formation energy": -0.798}}, {"method": "BLYP", "program": "our DFT code", "caution": "Some of these results are doubtful; see the notes after them.", "values": {"formation energy": -0.893}, "vCPU_hours": 0.099, "longest_run": "Our DFT code, BLYP relaxation, unconverged (3 atoms, 450 k-points, 30 steps): 47 s on 4 vCPUs (AMD EPYC)"}, {"method": "PBE", "program": "our DFT code", "values": {"formation energy": -0.826}, "vCPU_hours": 0.092, "longest_run": "Our DFT code, PBE relaxation (3 atoms, 450 k-points, 8 steps): 11 s on 4 vCPUs (AMD EPYC)"}, {"method": "PBEsol", "program": "our DFT code", "values": {"formation energy": -0.811}, "vCPU_hours": 0.1, "longest_run": "Our DFT code, PBEsol relaxation (3 atoms, 2,890 k-points, 6 steps): 12 s on 16 vCPUs (AMD EPYC)"}, {"method": "revPBE", "program": "our DFT code", "caution": "Some of these results are doubtful; see the notes after them.", "values": {"formation energy": -0.86}, "vCPU_hours": 0.35, "longest_run": "Our DFT code, revPBE relaxation (3 atoms, 2,023 k-points, 6 steps): 60 s on 16 vCPUs (Intel Xeon)"}, {"method": "RPBE", "program": "our DFT code", "caution": "Some of these results are doubtful; see the notes after them.", "values": {"formation energy": -0.851}, "vCPU_hours": 0.13, "longest_run": "Our DFT code, RPBE single point with band energies (3 atoms, 450 k-points, bands at 639 k-points): 21 s on 4 vCPUs (AMD EPYC)"}], "GGAs with dispersion forces": [{"method": "BEEF-vdW", "program": "VASP 6.6.1", "values": {"formation energy": -0.795}}, {"method": "optB86b-vdW", "program": "VASP 6.6.1", "values": {"formation energy": -0.816}}, {"method": "optB88-vdW", "program": "VASP 6.6.1", "values": {"formation energy": -0.835}}, {"method": "PBE+D3", "program": "our DFT code", "values": {"formation energy": -0.812}, "vCPU_hours": 0.087, "longest_run": "Our DFT code, PBE+D3 relaxation (3 atoms, 2,890 k-points, 5 steps): 9 s on 16 vCPUs (AMD EPYC)"}, {"method": "rev-vdW-DF2", "program": "VASP 6.6.1", "values": {"formation energy": -0.813}}, {"method": "revPBE+D3", "program": "our DFT code", "values": {"formation energy": -0.821}, "vCPU_hours": 0.094, "longest_run": "Our DFT code, revPBE+D3 relaxation (3 atoms, 450 k-points, 8 steps): 10 s on 4 vCPUs (AMD EPYC)"}, {"method": "rVV10", "program": "VASP 6.6.1", "values": {"formation energy": -0.749}}, {"method": "vdW-DF-cx", "program": "VASP 6.6.1", "values": {"formation energy": -0.811}}, {"method": "vdW-DF2", "program": "VASP 6.6.1", "values": {"formation energy": -0.805}}, {"method": "vdW-DF3-opt2", "program": "VASP 6.6.1", "values": {"formation energy": -0.811}}], "meta-GGAs": [{"method": "LAK", "program": "VASP 6.6.1", "values": {"formation energy": -0.871}}, {"method": "MS2", "program": "VASP 6.6.1", "values": {"formation energy": -0.828}}, {"method": "OFR2", "program": "VASP 6.6.1", "notes": ["In our tests this functional took one or more elements, which it isn't run on, to energies that seem too low by over 0.1 eV per atom. A compound could do the same."], "values": {"formation energy": -0.904}}, {"method": "revTPSS", "program": "VASP 6.6.1", "notes": ["In our tests this functional took one or more elements, which it isn't run on, to energies that seem too low by over 0.1 eV per atom. A compound could do the same."], "values": {"formation energy": -0.855}}, {"method": "r²SCAN", "program": "our DFT code", "values": {"formation energy": -0.994, "cohesive energy": 4.63}, "vCPU_hours": 0.17, "longest_run": "Our DFT code, r²SCAN relaxation (3 atoms, 450 k-points, 8 steps): 16 s on 4 vCPUs (AMD EPYC)"}, {"method": "r²SCAN", "program": "VASP 6.6.1", "values": {"formation energy": -0.994, "cohesive energy": 4.65}}, {"method": "r²SCAN+D3", "program": "our DFT code", "values": {"formation energy": -0.986}, "vCPU_hours": 0.18, "longest_run": "Our DFT code, r²SCAN+D3 single point with band energies (3 atoms, 576 k-points, bands at 943 k-points): 15 s on 16 vCPUs (AMD EPYC)"}, {"method": "r²SCAN+D4", "program": "our DFT code", "values": {"formation energy": -0.99}, "vCPU_hours": 0.09, "H100_GPU_hours": 0.0008, "longest_run": "Our DFT code, r²SCAN+D4 single point (3 atoms, 375 k-points, spin-polarised, light settings): 14 s on 4 vCPUs (AMD EPYC 7R43)"}, {"method": "r²SCAN+rVV10", "program": "our DFT code", "values": {"formation energy": -0.981, "cohesive energy": 4.88}, "vCPU_hours": 0.19, "longest_run": "Our DFT code, r²SCAN+rVV10 single point with density of states (3 atoms, 1,944 k-points): 17 s on 4 vCPUs (AMD EPYC)"}, {"method": "SCAN", "program": "VASP 6.6.1", "values": {"formation energy": -0.855}}, {"method": "r²SCAN+rVV10, corrected for spin–orbit coupling", "program": "our DFT code", "structure_from": "r²SCAN+rVV10", "spin_orbit_shift_from": {"formation energy": "r²SCAN+rVV10+SOC in our DFT code"}, "values": {"formation energy": -0.977}, "vCPU_hours": 0.14, "longest_run": "Our DFT code, r²SCAN+rVV10+SOC single point with density of states (3 atoms, 1,944 k-points): 17 s on 16 vCPUs (AMD EPYC)"}, {"method": "r²SCAN, corrected for spin–orbit coupling", "program": "our DFT code", "structure_from": "r²SCAN", "spin_orbit_shift_from": {"formation energy": "r²SCAN+SOC in our DFT code"}, "values": {"formation energy": -0.989}, "vCPU_hours": 0.17, "longest_run": "Our DFT code, r²SCAN+SOC single point with band energies (3 atoms, 1,568 k-points, bands at 9 k-points): 20 s on 16 vCPUs (Intel Xeon)"}], "hybrid functionals": [{"method": "B3LYP", "program": "our DFT code", "caution": "Some of these results are doubtful; see the notes after them.", "values": {"formation energy": -1.032}, "vCPU_hours": 1.5, "longest_run": "Our DFT code, B3LYP relaxation (3 atoms, 288 k-points, 22 steps): 4.4 min on 16 vCPUs (AMD EPYC)"}, {"method": "HSE06+D3", "program": "our DFT code", "values": {"formation energy": -0.989}, "vCPU_hours": 4.5, "longest_run": "Our DFT code, HSE06+D3 relaxation (3 atoms, 288 k-points, 6 steps): 16 min on 16 vCPUs (AMD EPYC)"}, {"method": "HSEsol", "program": "our DFT code", "values": {"formation energy": -0.996}, "vCPU_hours": 1.1, "longest_run": "Our DFT code, HSEsol relaxation (3 atoms, 288 k-points, 7 steps): 3.6 min on 16 vCPUs (AMD EPYC)"}, {"method": "PBE0", "program": "our DFT code", "values": {"formation energy": -1.018}, "vCPU_hours": 1.7, "longest_run": "Our DFT code, PBE0 relaxation (3 atoms, 288 k-points, 8 steps): 5.4 min on 16 vCPUs (Intel Xeon)"}, {"method": "r²SCAN0", "program": "our DFT code", "values": {"formation energy": -1.118}, "vCPU_hours": 0.48, "longest_run": "Our DFT code, r²SCAN0 relaxation (3 atoms, 288 k-points, 6 steps): 43 s on 16 vCPUs (AMD EPYC)"}, {"method": "r²SCANh", "program": "our DFT code", "values": {"formation energy": -1.046}, "vCPU_hours": 0.46, "longest_run": "Our DFT code, r²SCANh relaxation (3 atoms, 288 k-points, 4 steps): 32 s on 16 vCPUs (AMD EPYC)"}]}, "notes_on_the_results": {"notes_on_several_methods": [{"methods": ["BLYP", "revPBE", "RPBE", "B3LYP"], "note": "Its relaxation moved far from the starting structure, so its bonding may differ from the real crystal's."}, {"methods": ["BLYP", "revPBE", "RPBE", "B3LYP"], "note": "Its layers, chains or molecules are all but unbound in this functional, so its volume probably depends on where the relaxation stopped."}]}}